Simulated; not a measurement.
{"formula": "FrPuO4", "space_group": "P4/mmm", "property": "magnetic ordering temperature, exchange couplings and magnons", "method": {"name": "r²SCAN linear response, with a classical Monte Carlo", "program": "The DFT code and UppASD 6.0.2", "known_error": "Our tests had too few crystals with such spins to give its error."}, "notes": ["The spins are turned slightly, with all the electrons free to relax, and the energy is mapped on E = −Σ J e·e over pairs of unit vectors, so a positive J favours parallel spins.", "The response is on a k-mesh of 75 points, with 132 empty bands and a smearing of 0.05 eV.", "The response leaves out the U with which the crystal was relaxed.", "The Curie–Weiss temperature is much rougher than an ordering temperature, and can have the wrong sign where couplings compete.", "With the same couplings, quantum spins S would have mean-field and Curie–Weiss temperatures (S + 1)/S times as large as these classical ones.", "The remaining notes are on the crystal's structure and ground state.", "Nearly all the compounds of Fr from which the hull is built are copies of like elements' compounds, so a missing competing phase is likelier than usual.", "With spin–orbit coupling a gap in r²SCAN+U is usually too narrow, so it needn't be nearer the real one than the gap without.", "r²SCAN+U can choose the wrong magnetic order, or give one to a crystal that really has none."], "caution": "Some of these results are doubtful; see the notes after them.", "structure": {"cell": {"a": 4.202, "c": 6.445}, "sites": [["Fr", "1a", 0, 0, 0], ["Pu", "1d", 0.5, 0.5, 0.5], ["O", "2e", 0, 0.5, 0.5], ["O", "2h", 0.5, 0.5, 0.2201]], "relaxed_in": "r²SCAN+U (U = 1 eV on Pu)", "starting_structure": "a guess, made by putting other elements into another crystal's structure, with its cell estimated from like compounds, by learned potentials and a fit to DFT's volumes"}, "values": {"neel_temperature_K": null}, "ground_state": {"method": "r²SCAN+U", "program": "dft", "energy_above_hull_meV_per_atom": 26, "magnetic_order": "antiferromagnetic"}, "notes_on_the_results": {"notes": ["Because of the f moments of Pu, none of the figures below is given as a value.", "In this calculation it is an insulator. Its spins are Pu 1.03 μB, with what they induce around them. Spin–orbit coupling is left out, and the functional describes the f moments of Pu badly, so what follows may be far from the truth.", "The chief couplings in meV, each with the first atom's number of such neighbours and how their spins lie: Pu–Pu −6.67 (4 at 4.20 Å, opposed), −0.05 (4 at 5.94 Å, parallel), −0.09 (2 at 6.44 Å, opposed), +0.18 (4 at 8.40 Å, parallel).", "All of one atom's couplings add up to: Pu +27.3 meV. In such a sum each counts as positive where it favours this order. The model fades them out between 7 and 14 Å, and each sum is of the faded ones, though the chief couplings are given whole. In the model, parallel spins lie 27 meV per spin above this order, with the structure held.", "In the model this order is stable against every small turn, so no spiral, canting or other order lies lower.", "In a classical Monte Carlo (UppASD) it orders at 54 K, against 105 K in mean field. In one direction its order has next to no stiffness, since its layers or chains are hardly coupled or since couplings cancel, and a lone layer or chain of such spins never quite orders. So the Monte Carlo's figure is only an estimate: the temperature at which the order spreads across the finite sample that was simulated, or across one of its layers. Whether and where the real crystal orders would depend on its anisotropy and on quantum fluctuations, which are left out. The Curie–Weiss temperature is −102 K for these classical spins.", "Magnons, by UppASD's linear spin-wave theory without anisotropy: their band is 54 meV wide, and long waves travel at 24 km/s in the fastest direction and 3.9 in the slowest.", "In our tests this response put near neighbours' couplings up to about 4 meV too far in favour of the order that it started from. With couplings as weak as these, that can decide whether the order is stable, and raise its temperature and its magnons' energies and speeds.", "The remaining notes are on the crystal's structure and ground state.", "The ground state's moments on plutonium are the spins alone, without the orbital moments that spin–orbit coupling brings. The real moments on plutonium, and their order, may be quite different, or they may vanish."]}, "run_times": {"this_property": ["r²SCAN single point (12 atoms, 75 k-points, spin-polarised, light settings): 27 s on 4 vCPUs (Intel Xeon).", "r²SCAN single point with exchange couplings (12 atoms, 75 k-points, spin-polarised): 2.5 min on 16 vCPUs (Intel Xeon).", "UppASD, classical Heisenberg Monte Carlo temperature scan with the model's ground state and spin waves (2 spins and 96 couplings per cell, supercells of some thousands of spins): 30 s on 16 vCPUs (AMD EPYC).", "Together these used 50 vCPU-minutes."]}}